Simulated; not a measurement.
{"material": "amorphous DyTaO₄ on 4H-SiC", "family": "amorphous insulators on GaN and silicon carbide", "design": {"channel": "4H-SiC", "host": "Dy", "guest": "Ta", "share": 0.5, "nitrogen": 0}, "what": "one cell of amorphous DyTaO₄", "formula": "Dy16Ta16O64", "method": "Quenched from the melt with the learned potential PET-MAD, which also gave the vibrations, and relaxed with its cell in r²SCAN (our DFT code). The gap with vibrations is from one snapshot, so its difference from the gap at rest is noisy. A gap is at Γ. It passes over one filled level for every 20 anions, and up to as many empty ones that are spread over fewer than ten atoms. The optical permittivity is from r²SCAN in VASP.", "check_against_measurements": {"summary": "Barriers for holes were compared with 18 photoemission values from three groups, mostly of simple oxides on GaN. A change of insulator within one group's values was 0.63 eV off, against 1.03 eV for predicting no change, but among the metal oxides alone it was hardly better than predicting no change. Barriers for electrons failed the same check (1.6 eV off, no better than no change), and oxynitrides, the interface's own dipole and the other properties are unchecked.", "properties": {"barrier for holes": {"bar": "missed, with an error in a change of 0.63 eV, where 0.5 was allowed and predicting no change gives 1.03", "least_change_taken_as_resolved": "0.65 eV"}}, "failed": {"barrier for electrons": "an error in a change of 1.63 eV, against a bar of 0.50 and 1.60 for predicting no change"}}, "known_limit": "Against 12 measured cases on GaN and SiC, ten of this method's conduction edges were within about 0.8 eV, as often high as low. MgO's was about 3 eV too low, and that of an oxide of Al and Ti 1.5 eV too high. So a change in the barrier for electrons between insulators was no better than predicting none. Where our DFT code holds a lanthanide's 4f shell in the core, it uses pslibrary's PAW files with an added f projector. That projector was set by agreement with VASP, so a repeat in VASP isn't wholly independent.", "caveats": ["The learned potential treated Dy as Y. DFT has Dy with its 4f shell in the core, so the edges leave out any 4f levels.", "By our own rule, a cell is partly crystallised if its cations' strongest Bragg peak is over half a perfect crystal's. Glassy ones have 0.15 to 0.4 of it, and some lie between.", "The hybrid's gaps of these glasses can miss those of real films by about 2 eV either way. Silica's is 9.9 eV against a measured 8.9 (Afanas'ev and Stesmans, 2000), and MgO's barriers on GaN are 2.3 eV for holes and 0.1 for electrons, against a measured 1.2 and 2.8 (Supardan and colleagues, 2019)."], "quench_ps": 14.1, "partly_crystallised": false, "density_g_cm3": 8.03, "optical_permittivity_zz": 3.943, "gap_ev": {"r2scan": 4.266, "hse06": 5.351, "dielectric_dependent_pbe0": 6.156, "dielectric_dependent_pbe0_with_vibrations": 5.562}, "cations": {"Dy": {"anions_around": 7.0, "median_bond_angstrom": 2.312}, "Ta": {"anions_around": 5.688, "median_bond_angstrom": 1.968}}, "largest_force_left_ev_angstrom": 0.053, "structure_from_learned_potential": {"lattice_angstrom": [[11.052, 0.0, 0.0], [0.0, 11.052, 0.0], [0.0, 0.0, 11.052]], "sites_fractional": [["O", 0.6305, 0.9677, 0.0955], ["Ta", 0.1276, 0.8785, 0.4916], ["O", 0.8845, 0.9711, 0.6242], ["O", 0.6387, 0.6605, 0.22], ["Ta", 0.138, 0.6824, 0.2486], ["Ta", 0.3581, 0.855, 0.2967], ["O", 0.2442, 0.5716, 0.1795], ["O", 0.6779, 0.2244, 0.3102], ["O", 0.633, 0.6428, 0.5349], ["O", 0.3889, 0.2939, 0.3016], ["Dy", 0.6244, 0.7723, 0.0545], ["O", 0.5348, 0.1708, 0.1037], ["Ta", 0.9319, 0.6464, 0.4578], ["O", 0.3106, 0.7202, 0.663], ["Ta", 0.1531, 0.3423, 0.606], ["Dy", 0.4493, 0.5551, 0.1785], ["Dy", 0.1809, 0.9407, 0.0175], ["O", 0.2456, 0.7445, 0.3867], ["Dy", 0.5473, 0.1964, 0.6524], ["O", 0.4652, 0.6142, 0.3809], ["O", 0.5943, 0.1158, 0.8424], ["Dy", 0.3413, 0.2198, 0.1184], ["O", 0.529, 0.6002, 0.9994], ["O", 0.0254, 0.8507, 0.937], ["O", 0.0393, 0.4705, 0.6391], ["O", 0.8629, 0.6149, 0.6046], ["O", 0.7142, 0.5068, 0.753], ["O", 0.2587, 0.1968, 0.5869], ["O", 0.2696, 0.839, 0.8753], ["O", 0.3475, 0.0726, 0.9728], ["Dy", 0.2856, 0.1484, 0.4012], ["O", 0.0206, 0.7837, 0.3552], ["O", 0.9807, 0.2777, 0.5263], ["O", 0.8722, 0.4722, 0.4243], ["O", 0.499, 0.1507, 0.4526], ["O", 0.1815, 0.1688, 0.2221], ["O", 0.5357, 0.7398, 0.722], ["O", 0.7997, 0.7309, 0.387], ["Ta", 0.3998, 0.8345, 0.7648], ["Ta", 0.9173, 0.7216, 0.9605], ["Dy", 0.6933, 0.3029, 0.112], ["Dy", 0.8392, 0.4038, 0.6338], ["O", 0.7661, 0.4637, 0.0256], ["O", 0.9334, 0.2222, 0.3059], ["O", 0.3826, 0.2644, 0.7927], ["Ta", 0.6528, 0.5094, 0.9131], ["O", 0.8848, 0.7987, 0.79], ["Ta", 0.5257, 0.0429, 0.9718], ["Ta", 0.6114, 0.7073, 0.3789], ["O", 0.8902, 0.3328, 0.813], ["O", 0.1093, 0.2585, 0.7574], ["O", 0.5296, 0.3835, 0.5305], ["O", 0.095, 0.056, 0.8687], ["O", 0.1068, 0.2651, 0.0071], ["O", 0.4099, 0.9908, 0.6997], ["Ta", 0.9713, 0.9489, 0.765], ["Dy", 0.8581, 0.1149, 0.4846], ["O", 0.0291, 0.6666, 0.1158], ["O", 0.3457, 0.4007, 0.0495], ["O", 0.0588, 0.7268, 0.5655], ["Dy", 0.5929, 0.0439, 0.2838], ["O", 0.8837, 0.2216, 0.0427], ["O", 0.4854, 0.5067, 0.7796], ["O", 0.0381, 0.3852, 0.1967], ["O", 0.7293, 0.2278, 0.5946], ["O", 0.5071, 0.8783, 0.9147], ["Dy", 0.1274, 0.4809, 0.0322], ["O", 0.7421, 0.6797, 0.9127], ["O", 0.1222, 0.9425, 0.6594], ["O", 0.564, 0.3627, 0.9488], ["O", 0.5815, 0.4181, 0.2397], ["O", 0.1684, 0.3444, 0.4233], ["O", 0.431, 0.7694, 0.1726], ["Ta", 0.5425, 0.3142, 0.3755], ["O", 0.8789, 0.0793, 0.8318], ["Dy", 0.448, 0.576, 0.5936], ["O", 0.0134, 0.5922, 0.8962], ["Ta", 0.0215, 0.1944, 0.1572], ["O", 0.0357, 0.0012, 0.4255], ["O", 0.2789, 0.952, 0.4515], ["O", 0.2418, 0.4982, 0.867], ["O", 0.0638, 0.5601, 0.3609], ["Ta", 0.3915, 0.4096, 0.8761], ["Dy", 0.2532, 0.1039, 0.7608], ["Ta", 0.0084, 0.3772, 0.3679], ["Dy", 0.1462, 0.6137, 0.7244], ["O", 0.2028, 0.8407, 0.1895], ["Dy", 0.898, 0.8976, 0.2485], ["O", 0.5278, 0.8615, 0.3765], ["O", 0.7701, 0.9944, 0.3492], ["O", 0.8294, 0.7964, 0.0929], ["O", 0.2711, 0.4637, 0.6267], ["Dy", 0.7259, 0.706, 0.7061], ["O", 0.0088, 0.0253, 0.1355], ["Ta", 0.9765, 0.2137, 0.8818], ["O", 0.3817, 0.0178, 0.2466]]}, "structure_after_r2scan": {"lattice_angstrom": [[11.08, -0.041, -0.084], [-0.041, 11.341, -0.106], [-0.084, -0.106, 10.73]], "sites_fractional": [["O", 0.6275, 0.9658, 0.0938], ["Ta", 0.1262, 0.8819, 0.4805], ["O", 0.884, 0.9899, 0.6085], ["O", 0.6424, 0.656, 0.2261], ["Ta", 0.1385, 0.6763, 0.2363], ["Ta", 0.3593, 0.8473, 0.2918], ["O", 0.2476, 0.571, 0.184], ["O", 0.6871, 0.2221, 0.3194], ["O", 0.6352, 0.6342, 0.5406], ["O", 0.3909, 0.3008, 0.2862], ["Dy", 0.6208, 0.7704, 0.0592], ["O", 0.5341, 0.1702, 0.0947], ["Ta", 0.9321, 0.6534, 0.4599], ["O", 0.3064, 0.6886, 0.6689], ["Ta", 0.1607, 0.3376, 0.6005], ["Dy", 0.4507, 0.5455, 0.1824], ["Dy", 0.1836, 0.9352, 0.0125], ["O", 0.2413, 0.7465, 0.3837], ["Dy", 0.5965, 0.2867, 0.7284], ["O", 0.4626, 0.6139, 0.3871], ["O", 0.5732, 0.1133, 0.8308], ["Dy", 0.3413, 0.2341, 0.0859], ["O", 0.5486, 0.5831, 0.0073], ["O", 0.0342, 0.8481, 0.9074], ["O", 0.066, 0.4825, 0.629], ["O", 0.8729, 0.623, 0.6183], ["O", 0.7138, 0.4974, 0.755], ["O", 0.2618, 0.1964, 0.5749], ["O", 0.2646, 0.7949, 0.8928], ["O", 0.3452, 0.0538, 0.9691], ["Dy", 0.2995, 0.1415, 0.3844], ["O", 0.0183, 0.7814, 0.3495], ["O", 0.9859, 0.2918, 0.5246], ["O", 0.8757, 0.4805, 0.4305], ["O", 0.4943, 0.1502, 0.4262], ["O", 0.1939, 0.1721, 0.2086], ["O", 0.5269, 0.706, 0.7382], ["O", 0.797, 0.7379, 0.4018], ["Ta", 0.3908, 0.8044, 0.7788], ["Ta", 0.9095, 0.7449, 0.958], ["Dy", 0.7121, 0.2967, 0.1198], ["Dy", 0.8695, 0.4236, 0.6465], ["O", 0.7994, 0.4699, 0.0447], ["O", 0.9424, 0.2245, 0.3081], ["O", 0.337, 0.2565, 0.8489], ["Ta", 0.6745, 0.5017, 0.9286], ["O", 0.8461, 0.8375, 0.8004], ["Ta", 0.5209, 0.0371, 0.9685], ["Ta", 0.6087, 0.7056, 0.3854], ["O", 0.9311, 0.3629, 0.8406], ["O", 0.1012, 0.2445, 0.7373], ["O", 0.5314, 0.3821, 0.5323], ["O", 0.0952, 0.0578, 0.8638], ["O", 0.1117, 0.262, 0.0051], ["O", 0.3778, 0.9462, 0.703], ["Ta", 0.9605, 0.9612, 0.756], ["Dy", 0.8464, 0.1402, 0.4816], ["O", 0.0199, 0.6659, 0.0981], ["O", 0.3742, 0.415, 0.0328], ["O", 0.0562, 0.7386, 0.5674], ["Dy", 0.5925, 0.0414, 0.2838], ["O", 0.892, 0.2187, 0.0409], ["O", 0.4859, 0.4623, 0.7897], ["O", 0.0263, 0.3853, 0.191], ["O", 0.7522, 0.2611, 0.6172], ["O", 0.5068, 0.8699, 0.9148], ["Dy", 0.0193, 0.4727, 0.0028], ["O", 0.7419, 0.6771, 0.9197], ["O", 0.1159, 0.9469, 0.6527], ["O", 0.6373, 0.3372, 0.9313], ["O", 0.5912, 0.4106, 0.2378], ["O", 0.1735, 0.3609, 0.4191], ["O", 0.4345, 0.7572, 0.169], ["Ta", 0.5428, 0.3083, 0.3738], ["O", 0.8772, 0.0957, 0.8229], ["Dy", 0.4535, 0.5621, 0.6013], ["O", 0.9662, 0.6105, 0.8673], ["Ta", 0.0293, 0.1896, 0.1587], ["O", 0.0354, 0.0, 0.4099], ["O", 0.278, 0.9522, 0.4437], ["O", 0.1883, 0.5029, 0.8832], ["O", 0.0586, 0.5665, 0.3546], ["Ta", 0.3373, 0.4192, 0.86], ["Dy", 0.256, 0.0926, 0.7449], ["Ta", 0.0109, 0.3894, 0.367], ["Dy", 0.1277, 0.6373, 0.739], ["O", 0.2035, 0.8312, 0.1796], ["Dy", 0.9032, 0.911, 0.2596], ["O", 0.5291, 0.8572, 0.3786], ["O", 0.7692, 0.0023, 0.3537], ["O", 0.8269, 0.814, 0.0951], ["O", 0.2907, 0.4311, 0.6663], ["Dy", 0.7214, 0.7014, 0.7131], ["O", 0.0143, 0.0254, 0.1316], ["Ta", 0.9904, 0.2133, 0.8772], ["O", 0.3838, 0.0017, 0.2363]]}, "run_times": ["r²SCAN and HSE06 on the channel's crystal in our DFT code (8 atoms): 8 s on 16 vCPUs (Intel Xeon).", "melt, quench and vibrations of the glass with PET-MAD, 6 runs (96 atoms): 1,437 to 1,904 s each on 4 vCPUs (AMD EPYC).", "r²SCAN relaxation of the glass in our DFT code, 6 runs (96 atoms): 170 to 428 s each on 16 vCPUs (AMD EPYC, Intel Xeon).", "levels of the glass in our DFT code, once with HSE06 and twice with dielectric-dependent PBE0, 6 runs (96 atoms): 178 to 987 s each on 16 vCPUs (AMD EPYC, Intel Xeon).", "melt and quench of the insulator on the channel with PET-MAD, 10 runs (270 atoms): 681 to 1,952 s each on 16 vCPUs (AMD EPYC, Intel Xeon).", "r²SCAN relaxation of the stack in our DFT code, 10 runs (366 atoms): 243 to 495 s each on 16 vCPUs (AMD EPYC, Intel Xeon)."]}